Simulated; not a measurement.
{"formula": "MgF2", "space_group": "P4_2/mnm", "property": "electronic permittivity and Born charges", "method": {"name": "HSE06 perturbation theory, with the ions held, on the structure from r²SCAN", "program": "dft", "known_error": "In our tests of HSE06 on 19 crystals without moments, the electronic permittivity was typically 2% from the measured one, and at worst 35% too low."}, "notes": ["The indices and the reflectance, at normal incidence, hold well below the gap and above the vibrations, and the polarisability is by Clausius and Mossotti's relation. A single permittivity is a mean over directions, and the single index and the reflectance follow from the mean electronic permittivity. The principal indices are listed lowest first, and the birefringence is their spread.", "Tensors have x along a and y in the plane of a and b, and a Born tensor is that of the atom at its site's listed position, with a row for each direction of the field.", "The structure's stability wasn't tested in HSE06.", "The remaining notes are on the crystal's structure and ground state.", "The gap of a halide in r²SCAN is typically 25 to 35% too narrow, by our tests."], "values": {"electronic_permittivity": 1.92, "refractive_index": 1.38, "principal_refractive_indices": [1.381, 1.381, 1.393], "birefringence": 0.012, "reflectance_below_the_gap": 0.026, "electronic_polarisability_Å3_per_formula_unit": 1.82, "electronic_permittivity_tensor": [[1.91, 0, 0], [0, 1.91, 0], [0, 0, 1.94]], "born_charges_e": [{"site": "Mg", "mean": 2.02, "tensor": [[1.99, 0.04, 0], [0.04, 1.99, 0], [0, 0, 2.08]]}, {"site": "F", "mean": -1.01, "tensor": [[-1.0, -0.21, 0], [-0.21, -1.0, 0], [0, 0, -1.04]]}]}, "measured": ["The measured refractive index is 1.39, for visible light polarised along c (assessed by Fleischer et al., U.S. Geological Survey Bulletin 1627, 1984).", "The measured refractive index is 1.378, for visible light polarised in the basal plane (assessed by Fleischer et al., U.S. Geological Survey Bulletin 1627, 1984).", "An index that is measured with visible or near-infrared light lies above its long-wavelength limit, and the more so the nearer the light is to the gap.", "Measured: electronic permittivity 1.9 (rutile).", "Measured: refractive index 1.39 (at 500 nm, wavelength approximate).", "Measured: refractive index 1.38 (approximate).", "Measured: refractive index 1.389 (polycrystal, at 587.6 nm).", "Measured: size of the birefringence 0.012 (single crystal, at 589.3 nm).", "Measured: size of the birefringence 0.012 (single crystal, green light, optically positive)."], "structure": {"cell": {"a": 4.622, "c": 3.047}, "sites": [["Mg", "2a", 0, 0, 0], ["F", "4f", 0.3029, 0.3029, 0]], "relaxed_in": "r²SCAN", "starting_structure": "a measured one from the Crystallography Open Database"}, "ground_state": {"method": "r²SCAN", "program": "dft", "energy_above_hull_meV_per_atom": 0, "magnetic_order": "none"}, "run_times": {"this_property": ["HSE06 single point (6 atoms, 48 k-points): 4 s on 16 vCPUs (Intel Xeon).", "HSE06 DFPT permittivity and Born charges with their ground state (6 atoms, 48 k-points): 19 s on 16 vCPUs (Intel Xeon).", "Together these used 6.1 vCPU-minutes."]}}